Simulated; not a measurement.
{"series": "Core levels after a step on α-cristobalite SiO₂(101) with 4.9 single silanols per nm²: first SiMe₃(NMe₂) binds at O–H and loses NMe₂ as HNMe₂; and in this step MCl₄ displaces the grafted silyl group, which leaves with Cl", "what_changes": "the central atom M", "about": "These values are gathered from the members' own records, and the series may have further members that aren't given here. A pair of members is compared in the methods that have both. The methods disagree on it if two put it in opposite orders, each by more than any stated margin, and it's otherwise too close to tell if one is within that margin. Signs are counted likewise. A percentage is null where the mean size is within the margin. Agreement between methods doesn't show that they're right.", "quantities": [{"quantity": "Cl 2p3/2 binding energy from the clean face's vacuum level, in eV", "methods_and_checks": ["Plane-wave PAW DFT in VASP 6.6.1, as the difference of total energies with and without a core hole, corrected on a surface for the hole's periodic images. Each functional takes the same structure, which r²SCAN+rVV10 in our DFT code relaxed, mostly from a learned potential's proposal. Each element's binding energies are tied to one measured line, so the functionals' agreement on their size shows little, and it's their changes between members that test them. The runs have a frozen core, and on our test molecules r²SCAN's 2p shifts of Al, Si, P and S were on average 6 to 7% larger than all-electron PySCF's, by up to 0.6 eV, and some metals' were off by as large a share or more. A small shift whose initial- and final-state parts nearly cancel can be off by a larger one. A member with unlike atoms of an element gives the sort that its note names. Unless the quantity names an element, that atom can be of another element from one member to the next, as the one that binds comes first. Outside metals each face has its own zero, its vacuum level, so a change of binding energy between faces includes that of their potentials, and spectra wouldn't show it as it stands. Members can differ in their site and coverage, and their own records have the known errors."], "members": [{"member": "Si", "note": "2p3/2 of Cl in Cl3Si, bonded to Si; its sort is unchecked against measurements", "r²SCAN": 206.24, "HSE06": 206.25, "PBEsol": 206.18}, {"member": "Zr", "note": "2p3/2 of Cl in Cl3Zr, bonded to Zr; its sort is unchecked against measurements", "r²SCAN": 204.75, "HSE06": 204.78, "PBEsol": 204.76}], "agreement": {"margin": 0.1, "all methods": {"on_each_member's_sign": {"agree": 2, "disagree": 0}, "on_each_pair's_order": {"agree": 1, "disagree": 0}}, "HSE06 against r²SCAN": {"on_each_member's_sign": {"agree": 2, "disagree": 0}, "on_each_pair's_order": {"agree": 1, "disagree": 0}, "mean_difference": 0.02, "mean_absolute_difference_as_percent_of_the_mean_size": 0.0, "mean_absolute_difference_in_changes_between_members_as_percent_of_their_mean_size": 1.3}, "PBEsol against r²SCAN": {"on_each_member's_sign": {"agree": 2, "disagree": 0}, "on_each_pair's_order": {"agree": 1, "disagree": 0}, "mean_difference": -0.025, "mean_absolute_difference_as_percent_of_the_mean_size": 0.0, "mean_absolute_difference_in_changes_between_members_as_percent_of_their_mean_size": 4.7}}}, {"quantity": "shift from the substrate's own line, of a surface atom that the species has changed, in eV", "methods_and_checks": ["Plane-wave PAW DFT in VASP 6.6.1, as the difference of total energies with and without a core hole, corrected on a surface for the hole's periodic images. Each functional takes the same structure, which r²SCAN+rVV10 in our DFT code relaxed, mostly from a learned potential's proposal. Each element's binding energies are tied to one measured line, so the functionals' agreement on their size shows little, and it's their changes between members that test them. The runs have a frozen core, and on our test molecules r²SCAN's 2p shifts of Al, Si, P and S were on average 6 to 7% larger than all-electron PySCF's, by up to 0.6 eV, and some metals' were off by as large a share or more. A small shift whose initial- and final-state parts nearly cancel can be off by a larger one. A member with unlike atoms of an element gives the sort that its note names. Unless the quantity names an element, that atom can be of another element from one member to the next, as the one that binds comes first. Outside metals each face has its own zero, its vacuum level, so a change of binding energy between faces includes that of their potentials, and spectra wouldn't show it as it stands. Members can differ in their site and coverage, and their own records have the known errors."], "members": [{"member": "Si", "note": "1s of surface O bonded to Si, and to Si of the species; its sort is unchecked against measurements", "r²SCAN": 0.45, "HSE06": 0.44, "PBEsol": 0.45}, {"member": "Zr", "note": "1s of surface O bonded to Si, and to Zr of the species; its sort is unchecked against measurements", "r²SCAN": -0.73, "HSE06": -0.73, "PBEsol": -0.69}], "agreement": {"margin": 0.1, "all methods": {"on_each_member's_sign": {"agree": 2, "disagree": 0}, "on_each_pair's_order": {"agree": 1, "disagree": 0}}, "HSE06 against r²SCAN": {"on_each_member's_sign": {"agree": 2, "disagree": 0}, "on_each_pair's_order": {"agree": 1, "disagree": 0}, "mean_difference": -0.005, "mean_absolute_difference_as_percent_of_the_mean_size": 0.8, "mean_absolute_difference_in_changes_between_members_as_percent_of_their_mean_size": 0.8}, "PBEsol against r²SCAN": {"on_each_member's_sign": {"agree": 2, "disagree": 0}, "on_each_pair's_order": {"agree": 1, "disagree": 0}, "mean_difference": 0.02, "mean_absolute_difference_as_percent_of_the_mean_size": 3.4, "mean_absolute_difference_in_changes_between_members_as_percent_of_their_mean_size": 3.4}}}]}